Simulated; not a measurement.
{"formula": "NiCo3Cr8S16", "space_group": "Pmm2", "property": "orbital make-up of the electronic states", "method": {"name": "r²SCAN, with Löwdin's projections of the states", "program": "our DFT code", "known_error": "In our tests on 61 crystals, our DFT code and VASP agreed within 0.05 eV on a centre and 1 point on a share nine times in ten, but another choice of orbitals often changes a share by 10 to 60% of itself, and typically moves a centre by 0.1 eV, or by 0.3 for an early metal's d and 0.7 for a metal's p."}, "notes": ["Our DFT code projects the states on free atoms' orbitals, made orthogonal by Löwdin's method, and our own script averages over energy, so counts and shares are approximate.", "A shell's centre is the mean energy of the middle 80% of its filled states, over all its element's atoms, and its marks are the means around their 10% and 90% points. Its count includes its share of the bonds, so a formally empty shell has one too.", "Energies are from the valence-band top, and states are counted down to −12 eV, or −17 for Cr 3d and S 3p. A shell may have gaps between its marks, so its centre is a mean and needn't be a level. Weight in a distant band can pull a mark far out, and the centre too.", "The shares of the highest filled and the lowest empty state are means over any states that are degenerate with them. Those within 0.3 eV can differ, since a flatter band nearby can outweigh that state.", "The rest of the states lies in shells that aren't named, such as most elements' outer s, or in no orbital, as between the atoms. Most metals' empty p shells aren't projected on, so their neighbours' counts and shares take in part of that weight.", "The remaining notes are on the crystal's structure and ground state.", "r²SCAN's large moments can open a gap in a chalcogenide or pnictide of Fe, Co or Ni that is really a metal, as FeSe is, though a real gap may also be over twice as wide.", "r²SCAN can choose the wrong magnetic order, or give one to a crystal that really has none."], "values": {"filled_shells": {"Ni 3d": {"electrons_per_atom": 8.4, "centre_eV": -2.76, "lower_mark_eV": -4.7, "upper_mark_eV": -1.1}, "Co 3d": {"electrons_per_atom": 7.4, "centre_eV": -2.68, "lower_mark_eV": -4.8, "upper_mark_eV": -0.9}, "Cr 3d": {"electrons_per_atom": 4.7, "centre_eV": -2.4, "lower_mark_eV": -5.7, "upper_mark_eV": -1.0}, "S 3p": {"electrons_per_atom": 4.7, "centre_eV": -3.45, "lower_mark_eV": -5.5, "upper_mark_eV": -1.2}}, "shares_within_0.3_eV_of_the_valence_band_top_percent": {"S 3p": 50, "Co 3d": 22, "Cr 3d": 17, "Ni 3d": 7, "the rest": 4}, "shares_within_0.3_eV_of_the_conduction_band_bottom_percent": {"Ni 3d": 49, "Cr 3d": 16, "S 3p": 16, "Co 3d": 10, "the rest": 9}, "shares_of_the_highest_filled_state_percent": {"S 3p": 51, "Co 3d": 29, "Cr 3d": 10, "Ni 3d": 6, "the rest": 3}, "shares_of_the_lowest_empty_state_percent": {"Ni 3d": 41, "Cr 3d": 19, "Co 3d": 18, "S 3p": 9, "the rest": 12}, "other_spins_edge_below_the_valence_band_top_eV": 0.05, "other_spins_edge_above_the_conduction_band_bottom_eV": 0.67, "top_and_bottom_have_opposite_spins": false}, "structure": {"cell": {"a": 6.982, "b": 7.053, "c": 9.835}, "sites": [["Ni", "1a", 0, 0, 0], ["Co", "1b", 0, 0.5, 0.2574], ["Co", "1c", 0.5, 0, 0.7578], ["Co", "1d", 0.5, 0.5, 0.5054], ["Cr", "2e", 0.2493, 0, 0.3808], ["Cr", "2f", 0.2496, 0.5, 0.8819], ["Cr", "2g", 0, 0.2496, 0.6325], ["Cr", "2h", 0.5, 0.2493, 0.1306], ["S", "2e", 0.2332, 0, 0.625], ["S", "2e", 0.2639, 0, 0.1375], ["S", "2f", 0.233, 0.5, 0.6387], ["S", "2f", 0.2673, 0.5, 0.1251], ["S", "2g", 0, 0.2336, 0.3897], ["S", "2g", 0, 0.271, 0.879], ["S", "2h", 0.5, 0.2326, 0.374], ["S", "2h", 0.5, 0.2665, 0.8883]], "relaxed_in": "r²SCAN", "starting_structure": "a calculated one from the Materials Project"}, "ground_state": {"method": "r²SCAN", "program": "our DFT code", "energy_above_hull_meV_per_atom": null, "magnetic_order": "ferrimagnetic"}, "notes_on_the_results": {"notes": ["The remaining notes are on the crystal's structure and ground state.", "The crystal's relaxation began in space group P-4m2 with 28 atoms in the primitive cell, and didn't keep that symmetry.", "The d electrons can settle in several states here, and a plain start needn't reach the lowest. So after a first relaxation and search of the magnetic orders, our DFT code searched for it, on coarse settings and with no symmetry imposed. The r²SCAN structure and order were then found again, starting from that search's orbitals. A lower state may still exist, as in a larger cell. The crystal isn't compared with competing phases, since their orbitals weren't searched in that way."]}, "run_times": {"this_property": ["Our DFT code, r²SCAN single point with density of states (28 atoms, 60 k-points, 384-point k-mesh for the density of states, spin-polarised): 8.9 min on 16 vCPUs (Intel Xeon)."]}}